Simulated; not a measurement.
{"formula": "ZnVSF5", "space_group": "P-1", "property": "relaxed structure and formation energy", "method": {"name": "r²SCAN+U (U = 1 eV on V)", "program": "dft", "known_error": "On oxides and halides with a U in our tests, it missed measured formation enthalpies by 0.03 eV per atom and volumes by 1% on average. Its competing phases and elements may have used any of our builds. Put on one zero, their energies agreed within 0.13 meV per atom in nine of ten, but about one magnetic run in fifty ended in another state."}, "notes": ["The hull is built from a list of measured and predicted phases of these elements, in the same method. Most of those were relaxed by a learned potential and then loosely by DFT, which in a few left the potential's cell as it was.", "The energies of the metals with a U, and of O₂, F₂ and Cl₂, each have a shift that is fitted to measured formation enthalpies.", "In our tests on fluorides of Cr and Co, the method favoured the metal's higher valence by about 0.2 eV per metal atom, which bears on the energy above the hull.", "A label such as V1 counts that element's sites, in the structure's order.", "The formation energy is relative to hcp Zn, V's fitted energy, orthorhombic S₈ and F₂'s fitted energy.", "Its gap is called direct or indirect in the zone of the magnetic cell, which is twice as large as the crystal's primitive cell and folds its bands.", "In our tests on five chlorides and bromides, the gap in r²SCAN with a U was up to 1.5 eV too narrow. We have tested no fluoride, whose gap may be several eV too narrow.", "r²SCAN+U can choose the wrong magnetic order, or give one to a crystal that really has none."], "caution": "Some of these results are doubtful; see the notes after them.", "structure": {"cell": {"a": 6.135, "b": 6.297, "c": 8.873, "alpha": 91.7, "beta": 103.85, "gamma": 108.62}, "sites": [["Zn", "2i", 0.1105, 0.5315, 0.2301], ["V", "1a", 0, 0, 0], ["V", "1e", 0.5, 0.5, 0], ["S", "2i", 0.1612, 0.5937, 0.4927], ["F", "2i", -0.0406, 0.8146, 0.8256], ["F", "2i", 0.2273, 0.5583, 0.8823], ["F", "2i", 0.1359, 0.8245, 0.1296], ["F", "2i", 0.305, 0.1757, -0.0154], ["F", "2i", 0.4155, 0.5606, 0.1859]], "relaxed_in": "r²SCAN+U (U = 1 eV on V)", "before_relaxation": {"source": "a calculated one from the Alexandria database", "space_group": "P-1", "cell": {"a": 5.777, "b": 7.253, "c": 8.588, "alpha": 91.93, "beta": 104.81, "gamma": 109.92}, "sites": [["Zn", "2i", 0.165, 0.6345, 0.2533], ["V", "1a", 0, 0, 0], ["V", "1e", 0.5, 0.5, 0], ["S", "2i", 0.1552, 0.6228, 0.5168], ["F", "2i", 0.0234, 0.8619, 0.8318], ["F", "2i", 0.1732, 0.5254, 0.8935], ["F", "2i", 0.1989, 0.8809, 0.1542], ["F", "2i", 0.3187, 0.2108, 0.0032], ["F", "2i", 0.4449, 0.5683, 0.2086]]}}, "values": {"formation_energy_eV_per_atom": -2.44, "energy_above_hull_meV_per_atom": 133, "band_gap_eV": 0.47, "gap_is_direct": true, "least_direct_gap_eV": 0.47, "density_g_per_cm3": 2.58, "volume_Å3_per_atom": 19.58, "magnetic_order": "antiferromagnetic", "kind_of_order_is_decided_in_this_method": false, "net_moment_μB_per_formula_unit": 0.0, "dimensions_of_bonding": 3, "is_polar": false, "nearest_neighbours_Å": {"V–F": 1.83, "Zn–F": 1.96, "S–S": 1.99}, "neighbours": {"Zn": "4 F (2 at 1.96, 1 at 2.05 and 1 at 2.10 Å) and 1 S at 2.28 Å [ZnF₄S square pyramid]", "V1": "6 F (2 at 1.83, 2 at 1.86 and 2 at 1.89 Å) [VF₆ octahedron]", "V2": "6 F (2 at 1.90, 2 at 1.91 and 2 at 1.99 Å) [VF₆ octahedron]", "S": "1 S at 1.99 Å and 1 Zn at 2.28 Å (S–S–Zn 100°)", "F1, F2, F3 and F5": "1 V at 1.83 to 1.91 Å and 1 Zn at 1.96 to 2.10 Å (V–F–Zn 133 to 153°)", "F4": "2 V at 1.89 and 1.99 Å (139° apart)"}, "shortest_distances_of_other_pairs_Å": {"Zn–V": 3.54, "V–V": 3.63, "Zn–Zn": 3.95}, "lowest_mixture_of_other_formulas": [{"formula": "VF3", "space_group": "R-3c", "share_of_atoms": 0.5, "formation_energy_eV_per_atom": -3.192}, {"formula": "ZnF2", "space_group": "P4_2/mnm", "share_of_atoms": 0.375, "formation_energy_eV_per_atom": -2.605, "structure_is_from": "the Materials Project"}, {"formula": "S", "share_of_atoms": 0.125}], "energy_above_that_mixture_meV_per_atom": 133}, "notes_on_the_results": {"notes": ["DFT reaches this structure both by itself and after a learned potential has taken the relaxation's first steps. No distortion of lower symmetry was looked for, except any that an order of spins or orbitals brings, so the crystal may be unstable against one.", "The crystal's relaxation moved far from the starting structure.", "Through its 1 S and 4 F, Zn shares corners with 4 V. Through its 6 F, each V shares corners with 4 Zn and 2 V (V–F–V 139°).", "Another structure of this formula, one from the Materials Project in space group P-1 too, is level with the crystal, and has nearly the same volume.", "The magnetic order is undecided, since the lowest states are too close to rank with confidence.", "Occupations of the d shells' natural orbitals, out of 1 for each spin, with U = 1 eV on V: V1, majority 0.98, 0.30, 0.27, 0.26, 0.19 and minority 0.26, 0.24, 0.16, 0.15, 0.11; V2, majority 0.99, 0.92, 0.23, 0.17, 0.13 and minority 0.20, 0.16, 0.10, 0.07 × 2.", "The electrons with a U may settle in several states, and this is the lowest that a search found in this cell."]}, "run_times": {"relaxation_and_ground_state": ["The learned potential PET-OMat, first guess at the structure, which DFT may not use (16 atoms): 12 s on 4 vCPUs (AMD EPYC).", "r²SCAN+U single point, 56 runs: from 9 s (16 atoms, 75 k-points, light settings) to 2.8 min (64 atoms, 48 k-points, spin-polarised) on 16 vCPUs, summing to 38 min.", "r²SCAN+U single point, 7 runs (32 atoms, 12 k-points, spin-polarised, light settings): 82 s to 2.4 min each on 4 vCPUs (Intel Xeon), summing to 12 min.", "r²SCAN+U search for the lowest filling of the orbitals, 2 runs (16 atoms, 12 k-points, spin-polarised, light settings): 5.4 to 7.0 min each on 4 vCPUs (AMD EPYC).", "r²SCAN+U search for the lowest filling of the orbitals (32 atoms, 8 k-points, spin-polarised, light settings): 20 s on 16 vCPUs (AMD EPYC).", "r²SCAN+U relaxation, 10 runs (spin-polarised): from 20 s (16 atoms, 40 k-points, 2 steps) to 5.0 min (64 atoms, 18 k-points, 12 steps) on 16 vCPUs (AMD EPYC), summing to 15 min.", "r²SCAN+U single point with band energies, 2 runs (32 atoms, 96 k-points, spin-polarised): 73 s (bands at 71 k-points) and 1.9 min (bands at 139 k-points) on 16 vCPUs (AMD EPYC).", "Together these used 17 vCPU-hours."]}}